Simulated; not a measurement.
{"formula": "Ag3AuSn6", "space_group": "P2_1/c", "property": "orbital make-up of the electronic states", "method": {"name": "r²SCAN, with Löwdin's projections of the states", "program": "our DFT code", "known_error": "In our tests on 61 crystals, our DFT code and VASP agreed within 0.05 eV on a centre and 1 point on a share nine times in ten, but another choice of orbitals often changes a share by 10 to 60% of itself, and typically moves a centre by 0.1 eV, or by 0.3 for an early metal's d and 0.7 for a metal's p."}, "notes": ["Our DFT code projects the states on free atoms' orbitals, made orthogonal by Löwdin's method, and our own script averages over energy, so counts and shares are approximate.", "A shell's centre is the mean energy of the middle 80% of its filled states, over all its element's atoms, and its marks are the means around their 10% and 90% points. Its count includes its share of the bonds, so a formally empty shell has one too.", "Energies are from the Fermi level, and states are counted down to −12 eV, or −17 for Sn 5s and Sn 5p. A shell may have gaps between its marks, so its centre is a mean and needn't be a level. Weight in a distant band can pull a mark far out, and the centre too.", "Densities of states are of both spins, and are converged to about 5%, except beside narrow peaks and in dips. Those at the Fermi level are averaged over about 0.1 eV, so beside a steep edge they take in its tail.", "The rest of the states lies in shells that aren't named, such as most elements' outer s, or in no orbital, as between the atoms. Most metals' empty p shells aren't projected on, so their neighbours' counts and shares take in part of that weight.", "These states are calculated without spin–orbit coupling, which would split Au 5d and Sn 5p.", "The remaining notes are on the crystal's structure and ground state.", "r²SCAN puts grey tin, the reference for Sn, about 0.1 eV per atom too far below white tin, the metal (against the real difference in Mehl et al., arXiv:2010.07168). So a metal's formation energy can be about 0.1 eV too high for each Sn atom, as our fit to measured intermetallics also finds, with a wide scatter. That changes its energy above the hull only where elemental Sn is a competing phase."], "structure": {"cell": {"a": 7.361, "b": 6.639, "c": 12.08, "beta": 126.72}, "sites": [["Ag", "2a", 0, 0, 0], ["Ag", "4e", 0.2817, 0.2284, 0.7494], ["Au", "2d", 0.5, 0, 0.5], ["Sn", "4e", 0.0817, 0.5986, 0.7533], ["Sn", "4e", 0.2332, 0.6173, 0.0899], ["Sn", "4e", 0.4395, 0.1225, 0.0843]], "relaxed_in": "r²SCAN", "starting_structure": "a calculated one from the Alexandria database"}, "values": {"filled_shells": {"Ag 4d": {"electrons_per_atom": 9.8, "centre_eV": -5.27, "lower_mark_eV": -6.1, "upper_mark_eV": -4.2}, "Au 5d": {"electrons_per_atom": 9.6, "centre_eV": -5.2, "lower_mark_eV": -6.4, "upper_mark_eV": -3.9}, "Sn 5s": {"electrons_per_atom": 1.7, "centre_eV": -6.95, "lower_mark_eV": -9.7, "upper_mark_eV": -2.0}, "Sn 5p": {"electrons_per_atom": 2.6, "centre_eV": -3.1, "lower_mark_eV": -7.3, "upper_mark_eV": -0.5}}, "states_at_the_fermi_level_per_eV_per_atom": 0.42, "mean_states_per_eV_per_atom_in_ranges_from_the_fermi_level": {"−1.5 to 0 eV": 0.42, "−0.3 to 0 eV": 0.46, "0 to 0.3 eV": 0.4, "0 to 1.5 eV": 0.39}, "shares_at_the_fermi_level_percent": {"Sn 5p": 70, "Sn 5s": 12, "Ag 4d": 5, "Au 5d": 2, "the rest": 11}, "states_at_the_fermi_level_per_eV_per_atom_of_its_element": {"Ag 4d": 0.063, "Au 5d": 0.094, "Sn 5s": 0.084, "Sn 5p": 0.5}}, "ground_state": {"method": "r²SCAN", "program": "our DFT code", "energy_above_hull_meV_per_atom": 111, "magnetic_order": "none"}, "notes_on_the_results": {"notes": ["Within 1.5 eV of the Fermi level the density of states, per eV and atom and averaged over about 0.1 eV, is highest (0.52) at −1.30 eV. Within 1.5 eV of the Fermi level it is lowest (0.35) at +0.55 eV."]}, "run_times": {"this_property": ["Our DFT code, r²SCAN single point with density of states (20 atoms, 120 k-points, 630-point k-mesh for the density of states): 2.9 min on 16 vCPUs (Intel Xeon)."]}}